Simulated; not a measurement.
{"formula": "KRhF6", "space_group": "R-3m", "property": "effective masses", "method": {"name": "r²SCAN without spin–orbit coupling or phonons, as the bare bands' conductivity masses, averaged over each edge's carriers at 300 K", "program": "The DFT code and BoltzTraP2 26.3.1"}, "notes": ["A carrier's mass is the harmonic mean over directions.", "The distance to the next band is the least at one k-point, among the states within 0.1 eV of the edge.", "The masses are averaged over magnetic domains.", "The moments are held in their order, which a real crystal may have lost at 300 K. Another order, even of nearly the same energy, can halve or double a heavy mass.", "Values are capped at 50 mₑ. A heavier mass is only rough, and the interpolation's noise can make it far too light.", "The remaining notes are on the crystal's structure and ground state.", "r²SCAN can choose the wrong magnetic order, or give one to a crystal that really has none."], "caution": "Some of these results are doubtful; see the notes after them.", "values": {"electron_mass_mₑ": 22, "electron_masses_by_direction_mₑ": {"in the ab plane": 20, "along c": 28}, "electron_density_of_states_mass_mₑ": 17, "effective_density_of_conduction_states_at_300_K_per_cm3": 1.7e+21, "distance_to_the_next_conduction_band_of_its_spin_eV": 0.0, "hole_mass_mₑ": "over 50", "hole_masses_by_direction_mₑ": {"in the ab plane": "over 50", "along c": 32}, "hole_density_of_states_mass_mₑ": 29, "effective_density_of_valence_states_at_300_K_per_cm3": 3.9e+21, "distance_to_the_next_valence_band_of_its_spin_eV": 0.52}, "structure": {"cell": {"a": 7.515, "c": 7.233}, "sites": [["K", "3a", 0, 0, 0], ["Rh", "3b", 0, 0, 0.5], ["F", "18h", 0.1165, 0.8835, 0.6507]], "relaxed_in": "r²SCAN", "starting_structure": "a calculated one from the Alexandria database"}, "ground_state": {"method": "r²SCAN", "program": "dft", "energy_above_hull_meV_per_atom": 0, "magnetic_order": "antiferromagnetic"}, "notes_on_the_results": {"notes": ["Holes: 120 mₑ in the ab plane and 31.9 along c, with a harmonic mean of 63. Their density-of-states mass, with all bands and valleys, is 29.1 mₑ. At the edge's own wavevector, the next band of its spin lies 0.57 eV lower. Among the states within 0.1 eV of the edge, that vertical distance falls to about 0.52 eV.", "The gap of these bands, 0.38 eV, is well under HSE06's, 2.05, so their edges may be other states than the real ones, or have other shapes.", "The magnetic cell is twice as large as the crystal's primitive cell. That folds the bands, so the next band can be the same one, brought from another wavevector.", "The interpolation failed our checks on a uniform k-mesh of 240 points, so these masses are from one of 600, with any finer points near the band edges.", "The remaining notes are on the crystal's structure and ground state.", "In its magnetic order, a distortion strains the crystal by up to 1.1%, which is averaged out in the structure that is given.", "Without a U, the gap in r²SCAN of a compound with moments on an open d shell can be several times too narrow.", "The ground state leaves out spin–orbit coupling, which is strong on Rh, and can change or remove the moments, and with them the order and any gap."], "on_the_method": {"known_error": "We have no test on magnets or on bands as narrow as its electrons' and holes', whose masses depend strongly on the functional, and whose real carriers often hop as small polarons."}}, "run_times": {"this_property": ["r²SCAN single point with band energies, 11 runs (16 atoms, 216 k-points, spin-polarised): from 17 s (bands at 1 k-point) to 50 s (bands at 320 k-points) on 16 vCPUs, summing to 6.0 min.", "BoltzTraP2, band interpolation and Boltzmann transport, 2 runs (16 atoms, 6 bands): 4 s (210 irreducible k-points) and 16 s (726 irreducible k-points) on 4 vCPUs (AMD EPYC).", "Together these used 98 vCPU-minutes."]}}